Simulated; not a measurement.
{"formula": "C8H14N4O4", "space_group": "P-1", "property": "Bader charges", "method": {"name": "r²SCAN+rVV10, with Bader's analysis of the density", "program": "our DFT code", "known_error": "In our tests on over 100 crystals, our DFT code's and VASP's mean charges of an element differed by 0.01 e in the median, and by about 0.3 e at most, in perchlorates, where our DFT code's match a calculation with all the electrons."}, "notes": ["Sites are numbered by element in the order of the structure's list, and are given only where an element's atoms differ by 0.05 e or more.", "A Bader charge is not an oxidation state: in a salt it's usually smaller, and in an alloy it also counts how the atoms share the space.", "Our own script averages the atoms' charges, and gives any maximum of the density on a bond between two like atoms of a non-metal or metalloid to those atoms.", "The remaining notes are on the crystal's structure and ground state.", "In a crystal of molecules, the gap in r²SCAN+rVV10 was typically 35 to 45% narrower than by G₀W₀ in our tests."], "values": {"mean_charges_e": {"C": 0.71, "H": 0.34, "O": -1.28, "N": -1.35}, "charges_of_unlike_sites_e": {"C1": -0.07, "C2": 1.7, "C3": 0.42, "C4": -0.02, "C5": 0.4, "C6": 1.48, "C7": 1.81, "C8": -0.04, "H1": 0.06, "H2": 0.09, "H3": 0.04, "H4": 0.07, "H5": 0.52, "H6": 0.62, "H7": 0.54, "H8": 0.5, "H9": 0.64, "H10": 0.07, "H11": 0.53, "H12": 0.53, "H13": 0.51, "H14": 0.09, "O1": -1.29, "O2": -1.28, "O3": -1.29, "O4": -1.23}, "mean_basin_volumes_Å3": {"C": 8.3, "H": 4.2, "O": 17.3, "N": 15.0}}, "structure": {"cell": {"a": 8.217, "b": 8.372, "c": 8.082, "alpha": 103.9, "beta": 102.98, "gamma": 94.11}, "sites": [["C", "2i", 0.0114, 0.4954, 0.2761], ["C", "2i", 0.1033, 0.4017, 0.8141], ["C", "2i", 0.1562, 0.1495, 0.4081], ["C", "2i", 0.2891, 0.2722, 0.5045], ["C", "2i", 0.3262, 0.0387, 0.5923], ["C", "2i", 0.3766, 0.908, 0.6737], ["C", "2i", 0.3896, 0.1496, 0.1082], ["C", "2i", 0.3968, 0.2026, 0.6208], ["H", "2i", 0.0617, 0.5984, 0.6876], ["H", "2i", 0.0466, 0.1524, 0.3067], ["H", "2i", 0.0794, 0.4311, 0.1832], ["H", "2i", 0.1035, 0.5742, 0.3906], ["H", "2i", 0.1035, 0.8996, 0.4075], ["H", "2i", 0.1343, 0.7642, 0.1363], ["H", "2i", 0.1742, 0.1513, 0.9213], ["H", "2i", 0.1977, 0.9665, -0.0042], ["H", "2i", 0.2382, 0.6666, 0.0124], ["H", "2i", 0.3049, 0.3977, 0.4925], ["H", "2i", 0.3922, 0.3676, 0.0425], ["H", "2i", 0.3994, 0.9377, 0.1841], ["H", "2i", 0.4247, 0.6578, 0.802], ["H", "2i", 0.5124, 0.264, 0.7153], ["O", "2i", 0.0494, 0.2501, 0.7909], ["O", "2i", 0.2269, 0.7789, 0.0809], ["O", "2i", 0.245, 0.4706, 0.9132], ["O", "2i", 0.2897, 0.7723, 0.639], ["N", "2i", 0.18, 1.0103, 0.4619], ["N", "2i", 0.239, 0.0863, 0.0031], ["N", "2i", 0.4587, 0.2999, 0.1183], ["N", "2i", 0.469, 0.0509, 0.2038]], "relaxed_in": "r²SCAN+rVV10", "starting_structure": "a measured one from the Crystallography Open Database"}, "ground_state": {"method": "r²SCAN+rVV10", "program": "our DFT code", "energy_above_hull_meV_per_atom": 114, "magnetic_order": "none"}, "notes_on_the_results": {"notes": ["The basins leave out 2% of the cell, where the density is under 0.001 electrons per bohr³.", "The remaining notes are on the crystal's structure and ground state.", "Its volume ends 8% smaller than in the measured structure from which it began. The calculation leaves out thermal and zero-point expansion."]}, "run_times": {"this_property": ["Our DFT code, r²SCAN+rVV10 single point with Bader charges (60 atoms, 96 k-points): 49 s on 16 vCPUs (Intel Xeon)."]}}